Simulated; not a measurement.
{"formula": "Ti", "space_group": "P6_3/mmc", "property": "sound speeds, the Debye temperature, and rough estimates of the thermal conductivity", "method": {"name": "Christoffel's equation for sound, starting from the crystal as relaxed in RPBE", "program": "dft", "run_in": "RPBE", "by_quantity": ["Debye temperature, longitudinal speed of sound, transverse speed of sound: RPBE, from the elastic constants"], "in_general": "The elastic constants, from strained cells in the ground state's own method, give the speeds and the Debye temperature. Cahill's model gives the conductivity of a glass, and Slack's formula a rough one for the crystal, with no scattering calculated and the anharmonicity guessed from Poisson's ratio. In our test on 51 measured crystals, with r²SCAN's elastic constants, Slack's was typically off by a factor of 2.6, either way. The ground state's own program gives the stresses. Our own scripts fit the elastic constants to them, and apply the published formulas."}, "structure": {"cell": {"a": 2.967, "c": 4.696}, "sites": [["Ti", "2c", "1/3", "2/3", 0.25]], "relaxed_in": "RPBE", "starting_structure": "a measured one from the Crystallography Open Database"}, "values": {"longitudinal_sound_speed_of_a_polycrystal_in_km/s": 6.18, "shear_sound_speed_of_a_polycrystal_in_km/s": 3.29, "Debye_mean_of_the_sound_speeds_in_km/s": 3.67, "highest_sound_speed_in_any_direction_in_km/s": 6.37, "lowest_sound_speed_in_any_direction_in_km/s": 3.2, "acoustic_impedance_of_a_polycrystal_in_MRayl": 27.4, "Debye_temperature_from_the_elastic_constants_in_K": 418, "least_lattice_thermal_conductivity_at_300_K_by_Cahill's_model_in_W/(m_K)": 0.91, "lattice_thermal_conductivity_at_300_K_by_Slack's_formula_in_W/(m_K)": null}, "notes_on_the_results": {"notes": ["Sound, from the elastic constants by the DFT code's RPBE: in a polycrystal 6.18 km/s lengthwise and 3.29 in shear, from a bulk modulus of 105 GPa, a shear modulus of 48.0 GPa and a density of 4.44 g/cm³. Its acoustic impedance is 27.4 MRayl.", "The three waves' speeds in km/s are 6.19, 3.27 and 3.20 along a; 6.37, 3.20 and 3.20 along c. Over all directions they range from 3.20 to 6.37.", "Debye temperature: 418 K, from a mean speed of 3.67 km/s, which is over the single crystal's directions and weights the slowest waves most.", "Cahill's model gives 0.91 W/(m K) at 300 K for the conductivity that its lattice would have as a glass, which is roughly the least that it could have.", "In RPBE it is a metal, whose electrons carry and scatter heat, so Slack's estimate is left out."]}, "run_times": {"this_calculation": ["RPBE relaxation in a fixed cell for the elastic constants, 2 runs (2 atoms, 13,122 k-points, 1 step): 3 to 4 s each on 4 vCPUs (AMD EPYC).", "RPBE relaxation in a fixed cell for the elastic constants, 2 runs (2 atoms, 13,122 k-points, 3 steps): 27 to 28 s each on 16 vCPUs.", "Together these used 15 vCPU-minutes."]}}